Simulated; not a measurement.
{"formula": "Mg3Au2Ga", "space_group": "P4/mmm", "property": "relaxed structure and formation energy", "method": {"name": "r²SCAN", "program": "dft", "known_error": "On alloys and other crystals with few anions or none in our tests, it missed measured formation enthalpies by 0.05 eV per atom and volumes by 1.5% on average. Its competing phases and elements may have used any of our builds. Put on one zero, their energies agreed within 0.13 meV per atom in nine of ten, but about one magnetic run in fifty ended in another state."}, "notes": ["A learned potential took the relaxation's first steps, and DFT finished it. No distortion of lower symmetry was looked for, except any that an order of spins or orbitals brings, so the crystal may be unstable against one.", "The values with spin–orbit coupling rest on a further run, with no atom moved. All the others leave it out.", "The hull is built from a list of measured and predicted phases of these elements, in the same method. Most of those were relaxed by a learned potential and then loosely by DFT, which in a few left the potential's cell as it was.", "In our tests the cohesive energies of 22 transition metals missed by 0.4 eV per atom on average, and a compound carries its elements' errors in proportion.", "The states at the Fermi level are averaged over about 0.1 eV.", "A label such as Mg1 counts that element's sites, in the structure's order.", "The formation energy is relative to hcp Mg, fcc Au and α-Ga.", "Our list of phases has no other structure of this formula, so none was compared."], "structure": {"cell": {"a": 3.28, "c": 9.962}, "sites": [["Mg", "1a", 0, 0, 0], ["Mg", "2g", 0, 0, 0.3241], ["Au", "2h", 0.5, 0.5, 0.1654], ["Ga", "1d", 0.5, 0.5, 0.5]], "relaxed_in": "r²SCAN", "before_relaxation": {"source": "a calculated one from the Alexandria database", "space_group": "P4/mmm", "cell": {"a": 3.367, "c": 9.731}, "sites": [["Mg", "1a", 0, 0, 0], ["Mg", "2g", 0, 0, 0.3275], ["Au", "2h", 0.5, 0.5, 0.1681], ["Ga", "1d", 0.5, 0.5, 0.5]]}}, "values": {"formation_energy_eV_per_atom": -0.451, "energy_above_hull_meV_per_atom": 29, "cohesive_energy_eV_per_atom": 2.92, "band_gap_eV": 0.0, "states_at_fermi_level_per_eV_per_atom": 0.26, "unenhanced_sommerfeld_coefficient_mJ_per_K2_per_mol_of_atoms": 0.62, "density_g_per_cm3": 8.31, "volume_Å3_per_atom": 17.86, "magnetic_order": "none", "formation_energy_with_spin_orbit_eV_per_atom": -0.457, "band_gap_with_spin_orbit_eV": 0.0, "states_at_fermi_level_with_spin_orbit_per_eV_per_atom": 0.26, "dimensions_of_bonding": 3, "is_polar": false, "nearest_neighbours_Å": {"Mg–Au": 2.81, "Mg–Ga": 2.91}, "neighbours": {"Mg1": "8 Au at 2.84 Å and 6 Mg (2 at 3.23 and 4 at 3.28 Å)", "Mg2": "4 Au at 2.81 Å, 4 Ga at 2.91 Å and 5 Mg (1 at 3.23 and 4 at 3.28 Å)", "Au": "8 Mg (4 at 2.81 and 4 at 2.84 Å), 5 Au (4 at 3.28 and 1 at 3.29 Å) and 1 Ga at 3.33 Å", "Ga": "8 Mg at 2.91 Å, 4 Ga at 3.28 Å and 2 Au at 3.33 Å"}, "lowest_mixture_of_other_formulas": [{"formula": "Mg5Au3", "space_group": "I4/mcm", "share_of_atoms": 0.571, "formation_energy_eV_per_atom": -0.542, "structure_is_from": "Alexandria"}, {"formula": "MgAuGa", "space_group": "P-62m", "share_of_atoms": 0.357, "formation_energy_eV_per_atom": -0.447, "structure_is_from": "the Materials Project"}, {"formula": "MgGa2", "space_group": "P6_3/mmc", "share_of_atoms": 0.071, "formation_energy_eV_per_atom": -0.149, "structure_is_from": "the Materials Project"}], "energy_above_that_mixture_meV_per_atom": 29}, "notes_on_the_results": {"notes": ["The relaxed crystal is itself among the listed phases, one from Alexandria.", "No lower state came from starting with parallel or opposed spins."]}, "run_times": {"relaxation_and_ground_state": ["The learned potential PET-MAD, first guess at the structure, which DFT may not use (6 atoms): 15 s on 4 vCPUs (AMD EPYC).", "r²SCAN single point, 10 runs: from 6 s (6 atoms, 288 k-points, light settings) to 26 s (12 atoms, 144 k-points, spin-polarised, light settings) on 4 vCPUs (AMD EPYC), summing to 2.3 min.", "r²SCAN relaxation (6 atoms, 384 k-points, 10 steps): 25 s on 4 vCPUs (AMD EPYC).", "r²SCAN relaxation (6 atoms, 864 k-points, 5 steps): 9 s on 16 vCPUs (AMD EPYC).", "r²SCAN single point with band energies (6 atoms, 392 k-points, bands at 205 k-points): 23 s on 4 vCPUs (AMD EPYC).", "r²SCAN single point with density of states (6 atoms, 243 k-points, 1,944-point k-mesh for the density of states): 12 s on 4 vCPUs (AMD EPYC).", "r²SCAN+SOC single point with density of states (6 atoms, 243 k-points, 1,944-point k-mesh for the density of states): 14 s on 16 vCPUs (AMD EPYC).", "Together these used 20 vCPU-minutes."]}}